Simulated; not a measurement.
{"conductor": "CuAl2 (θ phase)", "boundary": "(211) twin boundary", "disorientation_deg": 68, "guest": "Co in place of Cu", "series": ["The resistance that guests add to the (211) twin boundary of CuAl2 (θ phase)", "The resistance that Co adds to conductors' grain boundaries"], "method": "Landauer transmission at zero bias between two semi-infinite perfect crystals, from plane-wave PAW DFT in our DFT code, in r²SCAN, PBEsol and LAK (the meta-GGA of Lebeda, Aschebrock and Kümmel), all on one structure. The junction's potential comes from a slab of 120 atoms, with about 15 Å or more of each crystal, k-points that span 38 Å or more, a Gaussian smearing of 0.1 eV and no search for lower electronic states. Each crystal's potential comes from a bulk run of its own. The plane waves fade out smoothly around 510 eV in r²SCAN, 390 eV in PBEsol and 570 eV in LAK. The conductance per area, G, is averaged over the electrons' energies at 300 K, with the atoms at rest, and is summed over 1,025 inequivalent k-points in r²SCAN, which the program refined. With G₁ and G₂ the perfect crystals' ballistic conductances, the specific resistance is 1/G − (1/G₁ + 1/G₂)/2, a formula that takes the arriving electrons' directions to be randomised. 1 fΩ m² is 10⁻¹⁵ Ω m². Those sizes and methods are of the cell with 2.71 guests per nm². The clean boundary has the same cutoffs, in its own repeat.", "structure_found_by": "The clean boundary is flat, ordered and at 0 K. 873 trials on interatomic potentials, ranked by the learned potential PET-MAD, proposed its forms, at the crystal's own composition. r²SCAN relaxed the best in a periodic bicrystal, whose boundaries are about 14 Å apart, and this is the lowest that ended soundly, or the simplest that ties with it. It was then set between two perfect crystals at r²SCAN's lattice, which were held at the offset of that bicrystal's grains, and r²SCAN relaxed the 19 Å between them again, in a slab with about 7 Å or more of each. At 1.36 guests per nm², a learned potential proposed the guest's sites, r²SCAN relaxed 6 of them, and the lowest sound one was taken. Each denser cell starts from that site in a smaller repeat, with no new search, so it needn't be the lowest form at its coverage, and whether it would form wasn't calculated. Every cell was relaxed as a bicrystal with guests at one of its two boundaries, whose grains could part and slide, and then between perfect crystals as the clean one was. The guests are an ordered array, and not a random one. The dilute guest had no moment over 0.1 μB, so no cell has spin.", "tests": "On 15 ordered grain boundaries in 11 conductors, 25 Å of each crystal in the slab changed the resistance by at most 0.5%. Relaxing a region about 10 Å thicker around each of those boundaries changed its resistance by at most 2%. As a second code, SIESTA with TBtrans repeated 200 of our smaller ordered boundaries in PBEsol, on the same structures and by the same formula. Of those, 95 had a guest, and 183 were drawn at random. It gave no result on 2 more. Our DFT code's whole resistance differed from SIESTA's by a median 1.3%, and by at most 20%. In seven null tests, in which the guest was the host's own atom in a shaken supercell, the resistance came within 1.5% of the clean boundary's, and our margin for a real change is twice that. Without the refined run, what the guests add in the main method moved by a median 0.2% of the clean boundary's resistance, and by at most 3%, in 51 cells of 19 cases. A null test at copper's coherent twin was then 3.6% off, so without that run the margin is 7% at a boundary that reflects under a tenth.", "lab_check": "We found no usable measurement of what a known amount of an impurity adds to a boundary's resistance. On elemental metals' clean boundaries this method missed its lab check, as in earlier studies, since real polycrystals resisted up to several times as much.", "doubts": ["Some of these results are doubtful; see the notes after them."], "the_dilute_site": {"about": "A negative energy favours the boundary over the guest's lowest such site in the bulk. In 20 tests, twice the area moved such an energy by about 0.04 eV on average (3 to 6% of the mean size), and by 0.2 eV at most. The lab check above isn't of these energies.", "sort": "in place of Cu", "distance_from_the_boundary's_plane_A": 3.04, "segregation_energy_eV": {"r²SCAN": -0.32, "PBEsol": -0.29, "RPBE": -0.28}}, "by_coverage": [{"guests_per_nm2": 1.36, "guests'_spacing_along_their_rows_and_between_those_A": [8.4, 8.8], "doubts": ["Some of these results are doubtful; see the notes after them."], "results": {"r²SCAN": {"specific_resistance_fOhm_m2": 0.955, "conductance_per_fOhm_m2": 0.4986, "perfect_crystal's_ballistic_conductance_per_fOhm_m2": 0.951, "percent_of_channels_reflected": 47.6, "program's_estimate_of_the_k_sum's_error_in_the_conductance_percent": 0.8}, "PBEsol": {"specific_resistance_fOhm_m2": 0.907, "conductance_per_fOhm_m2": 0.5206, "perfect_crystal's_ballistic_conductance_per_fOhm_m2": 0.986, "percent_of_channels_reflected": 47.2, "program's_estimate_of_the_k_sum's_error_in_the_conductance_percent": 0.8}, "LAK": {"specific_resistance_fOhm_m2": 0.987, "conductance_per_fOhm_m2": 0.4856, "perfect_crystal's_ballistic_conductance_per_fOhm_m2": 0.933, "percent_of_channels_reflected": 47.9, "program's_estimate_of_the_k_sum's_error_in_the_conductance_percent": 0.8}}, "clean_boundary's_specific_resistance_fOhm_m2": {"r²SCAN": 0.914, "PBEsol": 0.867, "LAK": 0.948}, "added_resistance_fOhm_m2": {"r²SCAN": 0.041, "PBEsol": 0.04, "LAK": 0.039}, "added_as_percent_of_the_clean": {"r²SCAN": 4, "PBEsol": 5, "LAK": 4}, "agreement": "All 3 methods with a value have it raise the resistance, by 4% to 5%.", "in_r²SCAN": {"guest's_neighbours_within_1.25_times_its_shortest_bonds_A": {"Al": [2.38, 2.38, 2.45, 2.47, 2.48, 2.48, 2.49, 2.49], "Cu": [2.45, 2.5]}, "widening_over_the_clean_boundary_A": -0.04, "grains'_slide_from_the_start_A": 0.02, "largest_change_in_a_distance_under_3.5_A_from_the_start_A": 0.02, "guest's_Bader_charge_e": "left out, as the program doubted its basins"}, "notes_on_the_results": {"doubts": ["In r²SCAN and PBEsol and LAK this cell or the clean one lacks the second, refined self-consistent run, so their difference is less sure."]}}, {"guests_per_nm2": 2.71, "guests'_spacing_along_their_rows_and_between_those_A": [4.9, 7.6], "doubts": ["Some of these results are doubtful; see the notes after them."], "results": {"r²SCAN": {"specific_resistance_fOhm_m2": 1.03, "conductance_per_fOhm_m2": 0.4813, "perfect_crystal's_ballistic_conductance_per_fOhm_m2": 0.952, "percent_of_channels_reflected": 49.4, "program's_estimate_of_the_k_sum's_error_in_the_conductance_percent": 0.7}, "PBEsol": {"specific_resistance_fOhm_m2": 0.973, "conductance_per_fOhm_m2": 0.5035, "perfect_crystal's_ballistic_conductance_per_fOhm_m2": 0.988, "percent_of_channels_reflected": 49.0, "program's_estimate_of_the_k_sum's_error_in_the_conductance_percent": 0.7}, "LAK": {"specific_resistance_fOhm_m2": 1.06, "conductance_per_fOhm_m2": 0.4692, "perfect_crystal's_ballistic_conductance_per_fOhm_m2": 0.932, "percent_of_channels_reflected": 49.7, "program's_estimate_of_the_k_sum's_error_in_the_conductance_percent": 0.7}}, "clean_boundary's_specific_resistance_fOhm_m2": {"r²SCAN": 0.914, "PBEsol": 0.867, "LAK": 0.948}, "added_resistance_fOhm_m2": {"r²SCAN": 0.113, "PBEsol": 0.107, "LAK": 0.111}, "added_as_percent_of_the_clean": {"r²SCAN": 12, "PBEsol": 12, "LAK": 12}, "agreement": "All 3 methods with a value have it raise the resistance, by 12%.", "in_r²SCAN": {"guest's_neighbours_within_1.25_times_its_shortest_bonds_A": {"Al": [2.38, 2.38, 2.44, 2.48, 2.48, 2.48, 2.54, 2.55], "Cu": [2.45, 2.5]}, "widening_over_the_clean_boundary_A": -0.08, "grains'_slide_from_the_start_A": 0.08, "largest_change_in_a_distance_under_3.5_A_from_the_start_A": 0.12, "guest's_Bader_charge_e": "left out, as the program doubted its basins"}, "notes_on_the_results": {"doubts": ["In r²SCAN and PBEsol and LAK this cell or the clean one lacks the second, refined self-consistent run, so their difference is less sure."]}}], "the_boundary": {"about": "In r²SCAN, for the clean boundary in the periodic bicrystal. A bond joins unlike atoms within 3.2 Å. An atom is disturbed if its neighbours lie, as a root mean square, over a tenth of the shortest bond from their places in either grain.", "lattice_constants_A": [6.001, 6.001, 4.8], "energy_J_m2": 0.283, "excess_volume_A3_per_A2": 0.0, "repeat's_area_A2": 36.9, "the_boundary's_plane_is": "no mirror or glide plane", "disturbed_atoms_per_nm2": 35.2, "net_bonds_missing_per_nm2": 2.7, "shortest_distances_A": {"bicrystal": {"Al–Al": 2.63, "Al–Cu": 2.45, "Cu–Cu": 2.38}, "bulk": {"Al–Al": 2.7, "Al–Cu": 2.56, "Cu–Cu": 2.4}}}, "structure_at_2.71_guests_per_nm2": {"guest's_place_among_the_atoms_between_counted_from_0": 30, "repeat_in_the_plane_A": [[7.6847, 0.0, 0.0], [0.8445, 4.8015, 0.0]], "lower_crystal": {"fills_the_heights_below_A": 4.823, "vectors_A": [[0.8445, 4.8015, 0.0], [-7.6847, 0.0, 0.0], [-3.8423, -1.8753, 2.3425]], "atoms_A": [["Cu", 8.474, 4.703, 6.58], ["Cu", 6.975, 6.166, 7.751], ["Al", 12.313, 5.303, 8.285], ["Al", 6.978, 3.691, 8.389], ["Al", 9.97, 3.159, 7.964], ["Al", 9.322, 5.834, 8.71]]}, "atoms_between_A": [["Cu", 2.294, 3.24, 5.408], ["Al", 5.292, 0.241, 5.618], ["Al", 7.636, 2.369, 5.934], ["Al", 2.3, 0.764, 6.053], ["Al", 4.642, 2.912, 6.368], ["Cu", 8.484, 4.697, 6.588], ["Cu", 6.136, 1.368, 7.745], ["Al", 2.291, 3.147, 7.973], ["Al", 3.79, 0.501, 8.304], ["Al", 6.968, 3.693, 8.37], ["Al", 0.806, 1.014, 8.713], ["Cu", 4.626, 2.832, 8.916], ["Cu", 3.146, 4.269, 10.134], ["Al", 6.129, 1.309, 10.28], ["Al", 0.808, 3.393, 10.579], ["Al", 3.195, 1.791, 10.805], ["Al", 5.479, 3.991, 11.046], ["Cu", 0.79, 0.915, 11.268], ["Cu", 6.952, 2.463, 12.33], ["Al", 3.125, 4.127, 12.703], ["Al", 7.882, 4.718, 13.057], ["Al", 4.715, 1.712, 13.132], ["Al", 1.535, 1.982, 13.343], ["Cu", 5.466, 4.079, 13.616], ["Cu", 7.039, 2.672, 14.785], ["Al", 3.196, 0.683, 15.151], ["Al", 1.734, 3.57, 15.417], ["Al", 6.111, 0.332, 15.573], ["Al", 4.666, 2.921, 15.796], ["Cu", 0.852, 1.188, 15.846], ["Co", 3.183, 4.42, 17.101], ["Al", 7.032, 2.672, 17.326], ["Al", 2.365, 2.097, 17.719], ["Al", 4.586, 0.452, 17.73], ["Al", 0.114, 0.005, 18.025], ["Cu", 4.709, 2.943, 18.315], ["Cu", 6.206, 1.481, 19.429], ["Al", 3.204, 4.521, 19.581], ["Al", 0.867, 2.368, 19.977], ["Al", 6.215, 3.958, 20.117], ["Al", 3.855, 1.828, 20.422], ["Cu", 0.018, 0.048, 20.605], ["Cu", 2.363, 3.4, 21.768], ["Al", 6.213, 1.592, 21.99], ["Al", 4.694, 4.271, 22.316], ["Al", 1.513, 1.067, 22.421], ["Al", 7.701, 3.736, 22.739], ["Cu", 3.861, 1.945, 22.957]], "upper_crystal": {"fills_the_heights_above_A": 23.537, "vectors_A": [[-0.8445, -4.8015, 0.0], [7.6847, 0.0, 0.0], [3.8423, 1.8753, 2.3425]], "atoms_A": [["Cu", 0.012, 0.069, 20.609], ["Cu", 1.511, -1.394, 21.78], ["Al", -3.827, -0.531, 22.314], ["Al", 1.508, 1.081, 22.418], ["Al", -1.484, 1.613, 21.993], ["Al", -0.835, -1.062, 22.739]]}}, "notes_on_the_results": {"doubts": ["Its disturbed atoms lie in separate layers, or spread over more than 9 Å, so it may include a fault beside the named boundary, and its values are those of the whole."]}, "run_times": ["r²SCAN relaxation between two leads, in our DFT code (84 atoms): 11 s on one H200.", "r²SCAN relaxation of a bicrystal and its third vector, in our DFT code (144 atoms): 12 s on one H100.", "r²SCAN relaxation of a bicrystal and its third vector, in our DFT code (144 atoms): 54 s on 32 vCPUs (AMD EPYC).", "r²SCAN relaxation between two leads, in our DFT code, 2 runs (84 to 168 atoms): 15 to 17 s each on one H100.", "r²SCAN transmission in our DFT code, 2 runs (120 to 240 atoms): 132 to 291 s each on one H100.", "PBEsol transmission in our DFT code, 3 runs (120 to 240 atoms): 86 to 241 s each on one H100.", "LAK transmission in our DFT code, 2 runs (120 to 240 atoms): 141 to 340 s each on one H100.", "r²SCAN transmission in our DFT code (120 atoms): 2,696 s on 32 vCPUs (Intel Xeon).", "LAK transmission in our DFT code (120 atoms): 1,526 s on 32 vCPUs (AMD EPYC).", "r²SCAN relaxation of a bicrystal and its third vector, in our DFT code, 2 runs (72 atoms): 112 to 123 s each on 16 vCPUs (AMD EPYC 9755, Intel Xeon)."]}